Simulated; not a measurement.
{"formula": "Ba3Ti2VO8", "space_group": "P-3m1", "property": "band gap", "method": {"name": "HSE06, without phonons or spin–orbit coupling", "program": "dft", "known_error": "In our tests on seven magnetic oxides of Ti or V, HSE06's gap was 0.9 to 2.2 eV wider than the measured one."}, "notes": ["Whether the gap is direct is judged in the zone of the magnetic cell, which is twice as large as the crystal's primitive cell and folds its bands.", "Excitations within a partly filled d shell can absorb light far below this gap.", "The remaining notes are on the crystal's structure and ground state.", "r²SCAN+U can choose the wrong magnetic order, or give one to a crystal that really has none."], "caution": "The crystal's structure or ground state is in some doubt; see the notes after the results.", "structure": {"cell": {"a": 5.8, "c": 7.472}, "sites": [["Ba", "1a", 0, 0, 0], ["Ba", "2d", "1/3", "2/3", 0.3502], ["Ti", "2d", "1/3", "2/3", 0.7807], ["V", "1b", 0, 0, 0.5], ["O", "2d", "1/3", "2/3", 0.0187], ["O", "6i", 0.1666, 0.8334, 0.6811]], "relaxed_in": "r²SCAN+U (U = 1.4 eV on Ti and 1 eV on V)", "starting_structure": "a calculated one from the Alexandria database"}, "values": {"band_gap_eV": 2.96, "gap_type": "indirect", "least_direct_gap_eV": 3.13, "sizes_of_the_largest_moments_within_atomic_spheres_μB": {"V": 2.2}}, "ground_state": {"method": "r²SCAN+U", "program": "dft", "energy_above_hull_meV_per_atom": 26, "band_gap_eV": 2.24, "magnetic_order": "antiferromagnetic"}, "notes_on_the_results": {"notes": ["The remaining notes are on the crystal's structure and ground state.", "The lowest calculated mixture of competing phases rests on the fitted energy of V, with which that metal's compounds are usually off by 0.1 eV for each of its atoms, and seldom by over 0.3. Alloys and other metal-rich compounds of V are left out in r²SCAN+U, and one of them might lower the mixture."]}, "run_times": {"this_property": ["HSE06 single point with band energies (28 atoms, 24 k-points, bands at 4 k-points, spin-polarised): 97 s on 16 vCPUs (AMD EPYC)."]}}